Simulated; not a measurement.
{"formula": "EuAuAl", "space_group": "Pnma", "property": "magnetic ground state among collinear orders", "method": {"name": "r²SCAN", "program": "dft", "known_error": "On compounds whose moments are Eu's in our tests, it told rightly whether a magnet has a net moment or is an antiferromagnet in 40 of 65, gave a net moment to 25 of the 51 antiferromagnets, and gave moments to all 6 that have no magnetic order. Its competing phases and elements may have used one too. Put on one zero, their energies agreed within 0.13 meV per atom in nine of ten, but about one magnetic run in fifty ended in another state."}, "notes": ["The moments are spins alone, and a site's is that within a sphere whose radius is about 0.4 of its atom's shortest bond.", "The values with spin–orbit coupling rest on a further run, with no atom moved and the spins started along c. All the others leave it out.", "r²SCAN puts Eu's filled 4f levels too high, which narrows the gap of a compound of divalent Eu or closes it, and its volume can be 5% too small.", "r²SCAN can choose the wrong magnetic order in a metal."], "caution": "Some of these results are doubtful; see the notes after them.", "values": {"magnetic_order": "antiferromagnetic", "kind_of_order_is_decided_in_this_method": true, "net_moment_μB_per_formula_unit": 0.0, "site_moments_μB": {"Eu": [6.8, -6.8]}, "with_spin_orbit": {"sizes_of_spin_moments_μB": {"Eu": 6.75}}, "without_it_on_the_same_k_points": {"sizes_of_spin_moments_μB": {"Eu": 6.8}}, "list_of_orders": [{"order": "the ground state's order (spins opposed in half of the Eu–Eu pairs at 3.64 Å, all at 3.90 Å and all at 4.61 Å)", "energy_meV_per_magnetic_atom": -5.9}, {"order": "spins opposed in half of the Eu–Eu pairs at 3.64 Å, half at 3.90 Å and all at 4.61 Å", "energy_meV_per_magnetic_atom": -0.4}, {"order": "parallel spins", "energy_meV_per_magnetic_atom": 0}, {"order": "spins opposed in none of the Eu–Eu pairs at 3.64 Å, all at 3.90 Å and none at 4.61 Å", "energy_meV_per_magnetic_atom": 2.0}, {"order": "spins opposed in all of the Eu–Eu pairs at 3.64 Å, all at 3.90 Å and none at 4.61 Å", "energy_meV_per_magnetic_atom": 8.7}]}, "structure": {"cell": {"a": 7.517, "b": 4.625, "c": 7.715}, "sites": [["Eu", "4c", 0.0151, 0.25, 0.1831], ["Au", "4c", 0.2984, 0.25, 0.8925], ["Al", "4c", 0.1576, 0.25, 0.5728]], "relaxed_in": "r²SCAN", "starting_structure": "a calculated one from the Materials Project"}, "ground_state": {"method": "r²SCAN", "program": "dft", "energy_above_hull_meV_per_atom": 0}, "notes_on_the_results": {"notes": ["By their coarse meshes of k-points, the list's energies can be several meV off.", "Learned potentials relaxed some other structures of this formula and put them higher, and DFT didn't calculate them, so one may still be lower.", "Spins are opposed in half of the Eu–Eu pairs at 3.66 Å and in all at 3.90 Å. The spins form (210) layers 1.3 to 1.6 Å apart, two up and two down.", "This is the lowest state found from 11 collinear starts. The list's distances and energies, per Eu, are from rougher runs with fewer k-points, on the structure relaxed from parallel spins. With the two compared states relaxed and with the full k-points, this state lies 7.4 meV per Eu below parallel spins. The list leaves out further states, from +3.1 up.", "In its magnetic order, a distortion strains the crystal by up to 0.3%, which is averaged out in the structure that is given.", "Spin–orbit coupling takes the ground state's density of states at the Fermi level from 0.57 to 0.86 per eV per atom. So large a change may come from a sharp peak, and is then unreliable."]}}